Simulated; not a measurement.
{"fragment": "cyclo[CH2CH2CH2CH2CH2]", "formula": "C5H10", "face": "W(110)", "about": "Part of a network of reactions for the thermal atomic layer deposition of W on itself. The slab was cut from the crystal at rev-vdW-DF2's lattice (a = 3.172 Å), and is 6.7 Å thick, with its lowest 50% of atoms held. In rev-vdW-DF2's tests of this slab with Cl, CO and an adatom, a finer k-mesh than the energies' moved an energy of adsorption by up to 0.04 eV (2.1%), a wider cell (where the site was the same) by 0.010 eV (0.5%), and more held layers by 0.02 eV (0.8%), where the percentages are of those energies' mean size.", "method": "Plane-wave PAW DFT. rev-vdW-DF2 made the structures and vibrations, from starts that learned potentials proposed, and r²SCAN+rVV10, optB88-vdW and RPBE are single points on those structures. optB88-vdW is close kin to rev-vdW-DF2, so their agreement shows little, and RPBE has no dispersion, so it binds large fragments too weakly. A star marks what is adsorbed. Each fragment is alone in its cell on a clean face, where a film that grows is crowded and rough. Energies are electronic, with no zero-point energy unless they say so. The slab is W64, with its lowest 32 atoms held, in a cell of 1.14 nm² by 25 Å, with a dipole correction. Its k-mesh is 3×3 for structures and 3×3 for energies, which are extrapolated from a Gaussian smearing of 0.2 eV. Each energy had a search for lower electronic states. rev-vdW-DF2's also tested for a magnet, and the other methods have spin only where it found one. Free molecules and solids were relaxed in rev-vdW-DF2 too, in cells and meshes of their own, and each method has one cutoff for them and the slab. Atoms count as bonded within 1.22 times the sum of their covalent radii plus 0.1 Å, and hollows of different stacking aren't told apart. Wavenumbers are with the slab held still, so by the reduced mass the stretch of a bond to one of its atoms is too low, by up to about half where that atom is much the lighter.", "search": "The learned potential PET-MAD relaxed 112 starts, which were made by docking it at random sites. It then tried 96 changes to the lowest. Another learned potential relaxed 144 more starts. DFT relaxed 5 of the proposed structures.", "known_errors": ["Against 9 binding energies of H, O and small molecules on Ru, Rh and Ir, derived from measurements, the mean absolute error was 0.33 eV (29% of the mean size) in rev-vdW-DF2, 0.49 (43%) in r²SCAN+rVV10, 0.33 (29%) in optB88-vdW and 0.29 (25%) in RPBE. In rev-vdW-DF2, all of them were too strong. RPBE's error is mostly that of NH₃ and two alkanes, which it binds too weakly or not at all. In rev-vdW-DF2, 7 differences between them of over 0.2 eV (0.61 on average) were 25% off, and 100% had the right sign. So rev-vdW-DF2 missed our pass mark (0.2 eV and 25%, with differences under 50% off and 85% right in sign). Trends between faces are barely tested. No measured case had a halogen, a precursor or a large ligand, or was on Mo or a compound.", "A random 75 early fragments were searched again, about three times as hard and from another seed. In rev-vdW-DF2 that found a state over 0.1 eV lower (3% of a mean formation energy) in 6 of them, by at most 0.8 eV. The larger ones among them had had about 50 to 65 starts on PET-MAD, where later ones have 112."], "adsorption_energy_eV": {"reaction": "cyclo[CH2CH2CH2CH2CH2](g) → cyclo[CH2CH2CH2CH2CH2]*", "rev-vdW-DF2": -0.58, "r²SCAN+rVV10": -0.69, "optB88-vdW": -0.64, "RPBE": 0.31, "range": "1.00 eV, 180% of their mean size (0.11 eV without RPBE)", "signs": "differ, but only by RPBE's"}, "formation_energy_eV": {"reaction": "5 CH4(g) → cyclo[CH2CH2CH2CH2CH2]* + 5 H2(g)", "rev-vdW-DF2": 2.88, "r²SCAN+rVV10": 3.24, "optB88-vdW": 2.84, "RPBE": 4.42, "range": "1.58 eV, 47% of their mean size (0.40 eV without RPBE)", "signs": "agree"}, "desorption": {"about": "Whole, by detailed balance with an ideal gas, assuming that every collision sticks with no barrier, on 15 sites a nm². It may react sooner. The adsorbate's atoms vibrate harmonically on a rigid slab, with imaginary modes and those under 50 cm⁻¹ raised to that, which understates the entropy of what is loosely bound.", "°C": [200, 300, 400], "rev-vdW-DF2_zero_point_change_on_adsorbing_eV": -0.07, "free_energy_of_adsorption_at_10_Pa_eV": {"rev-vdW-DF2": [0.56, 0.8, 1.04], "r²SCAN+rVV10": [0.45, 0.69, 0.93], "optB88-vdW": [0.5, 0.74, 0.97]}, "log10_rate_constant_per_s": {"rev-vdW-DF2": [9.9, 11.0, 11.7], "r²SCAN+rVV10": [8.8, 10.0, 10.8], "optB88-vdW": [9.3, 10.4, 11.2], "range": [1.1, 1.0, 0.9]}, "unbound_at_this_structure_or_too_weakly_bound_for_a_rate_in": ["RPBE"]}, "in_rev-vdW-DF2": {"bonded": "no bond to the slab", "bonds_to_the_slab_Å": "none, and the nearest contact is 2.29 Å", "own_bonds_Å": {"C1–C4": 1.54, "C4–C7": 1.53, "C7–C10": 1.53, "C1–C13": 1.54, "C10–C13": 1.53}, "bader_charge_e": -0.06, "bader_charges_e": {"C1": 0.03, "C4": 0.04, "C7": 0.04, "C10": 0.04, "C13": 0.03}, "work_function_eV": {"clean": 5.02, "with_it": 4.36}, "largest_move_of_a_slab_atom_Å": 0.01, "wavenumbers_cm-1": "32 48 66 81 94 113 136 271 521 599 697 778 826 873 881 896 904 937 1014 1028 1117 1141 1151 1165 1190 1225 1234 1264 1288 1299 1360 1377 1394 1418 1434 2641 2670 2714 2911 2931 2957 2973 2983 2993 3000", "structure_Å": "C1 0.00 0.00 3.44; H2 -0.45 -0.67 4.19; H3 -0.17 -0.51 2.46; C4 1.51 0.22 3.68; H5 1.77 -0.01 4.72; H6 2.14 -0.44 3.04; C7 1.74 1.70 3.41; H8 2.66 2.11 3.85; H9 1.85 1.87 2.30; C10 0.45 2.38 3.87; H11 0.32 3.39 3.46; H12 0.46 2.47 4.97; C13 -0.64 1.40 3.43; H14 -1.57 1.47 4.02; H15 -0.95 1.67 2.38"}, "run_times": ["a search for a fragment's poses with the learned potential PET-MAD (79 atoms): 431 s on 16 vCPUs (AMD EPYC).", "relaxations with a learned potential, and not DFT (79 atoms): 30 s on one shared H100.", "rev-vdW-DF2 relaxation of a slab, 6 runs (64 to 79 atoms): 78 to 965 s each on 16 vCPUs (AMD EPYC, Intel Xeon).", "rev-vdW-DF2 single point on a slab, with a search for lower electronic states, 3 runs (64 to 79 atoms): 122 to 559 s each on 16 vCPUs (AMD EPYC, Intel Xeon).", "r²SCAN+rVV10 single point on a slab, with a search for lower electronic states, 2 runs (64 to 79 atoms): 151 to 358 s each on 16 vCPUs (AMD EPYC, Intel Xeon).", "optB88-vdW single point on a slab, with a search for lower electronic states, 2 runs (64 to 79 atoms): 45 to 52 s each on 16 vCPUs (AMD EPYC).", "RPBE single point on a slab, with a search for lower electronic states, 2 runs (64 to 79 atoms): 29 to 55 s each on 16 vCPUs (AMD EPYC, Intel Xeon).", "rev-vdW-DF2 force constants of an adsorbate by finite differences in the DFT code, 3 runs (79 atoms): 842 to 1,212 s each on 16 vCPUs (AMD EPYC)."]}